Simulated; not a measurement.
{"material": "amorphous Nb₂O₅", "defect": "Hf in place of Nb", "method": "These results are calculated by density functional theory, in the hybrid HSE06 unless a key names another functional. The film is modelled by 6 periodic cells, with no surface, which were chosen from 8 for a low energy and a wide gap. First the learned potential PET-MAD-S 1.6 quenched them from the melt at about 60 K/ps, with springs to keep hot anions from pairing. r²SCAN then aged each by keeping whichever of over 100 local disturbances lowered it, and r²SCAN+rVV10 relaxed it to zero stress. Plain r²SCAN then relaxed its atoms once more. Each site is a random Nb atom of a cell. The film only relaxes about the defect, and isn't melted or annealed with it, so an impurity that was there during growth may be bonded otherwise. Our plane-wave PAW DFT code relaxed each charge at fixed volume and spin, first in r²SCAN (500 eV) from distorted starts and from the neighbouring charges' structures, and then in HSE06 (450 eV) from the best of those, at Γ. Spin–orbit coupling and zero-point motion are left out. Charged cells have Kumagai and Oba's correction, and vertical levels that of Gake et al., both in our own code, with the film's dielectric constants from perturbation theory in r²SCAN, at Γ in one to three of its cells.", "known_error": "In our tests, mostly on vacancies, H and main-group guests in oxides and nitrides, a site's thermodynamic level in HSE06 moved by 0.05 eV in VASP at the same structures (root mean square), by 0.2 in a cell four times as large, and by 0.2 with 60% more starts, which moved a mean of six sites by 0.1. Most hardly moved, and a few by 1 eV or more. Those starts moved HSE06's vertical levels by 0.4 eV, and formation energies in both HSE06 and r²SCAN by 0.2, apart from two sites in Si₃N₄. Where we compared them, HSE06's gaps of such cells lay from about 1.5 eV under measured ones (SiO₂ and AlN) to about 1 over (Nb₂O₅), so whether a level near an edge is in a real film's gap isn't settled.", "check_against_measurements": "In HSE06, eleven vertical levels in amorphous oxides were 0.9 eV from measured absorption, photoemission and detrapping energies (root mean square), which misses our bar of 0.6, though an absorption also has the attraction that these leave out. The error in a change was 1.2 eV, against 2.1 for predicting none. HSE06's thermodynamic levels in two silicate glasses failed against redox potentials in melts: under 80% of pairs were in order, and changes were worse than predicting none. A melt compensates each charge and these cells don't, and the errors follow the defect's charge, by about 1 eV for each unit.", "warnings": ["Some of these results are doubtful; see the notes after them."], "definitions": "A level is the Fermi level at which two relaxed charges are equal in energy, whatever barrier lies between them. A vertical level keeps the atoms of its first charge, and has no attraction between electron and hole. Each method's edges are its own highest filled and lowest empty levels of the same cell with nothing added. They can be tail states, and they and the film's own traps can lie on the miscoordinated atoms that a fast quench leaves. U is the level at which a charge gains an electron less that at which it loses one. It is given only at sites where every carrier is on or beside the defect, and the spin on the Hf changes in both steps with no bond between anions made or broken, so its mean needn't be the difference of the mean levels. A carrier counts as spread if under about half of it lies in a sphere of 15 atoms' volume. So small a cell can't hold a shallow, hydrogen-like state. A state with no unpaired electron is spin-restricted. Each method has its own state of each charge, which is the lowest that it found, except that one with a spread carrier has to be 0.7 eV lower to count, and one with a carrier trapped elsewhere 0.5 eV. Charges that weren't tried can be lower, as the film itself can trap further carriers. A bond is any contact within 0.45 Å of the covalent radii's sum that no third atom bridges at over 80°. Formation energies have the Fermi level at the method's own valence edge, and exchange atoms with hcp Hf and bcc Nb. They leave out what the glass itself gained, where undoing the defect shows a gain. If the Hf held all the change, its formal valence would be the charge plus 5. An atom's spin or share is that in its Voronoi cell.", "charges_tried": ["0", "−1", "−2"], "site": "3 of 6", "place_angstrom": [4.41, 10.89, 3.3], "bonds_of_the_Nb_that_was_there_in_r2scan": "O at 1.83, O at 1.86, O at 1.96, O at 1.96, O at 2.01 Å", "the_host_cells_atoms_by_number_of_bonds_in_r2scan": {"Nb": {"5": 15, "6": 15}, "O": {"1": 1, "2": 58, "3": 16}}, "structure_before_relaxing_made_from_the_r2scan_host": {"lattice_angstrom": [[11.75, 0.633, -0.668], [0.645, 11.845, -0.125], [-0.666, -0.126, 11.288]], "positions_angstrom": {"Nb1": [1.03, 0.92, 2.02], "Nb2": [6.25, 6.37, 5.54], "Nb3": [9.47, 6.59, 7.51], "Nb4": [0.09, 5.66, 10.86], "Nb5": [8.67, 11.7, 2.58], "Nb6": [3.38, 1.25, 7.48], "Nb7": [7.67, 9.99, 5.07], "Nb8": [6.0, 10.78, 8.37], "Nb9": [1.45, 8.86, 9.73], "Nb10": [4.15, 7.57, 7.63], "Nb11": [0.58, 3.43, 3.97], "Nb12": [10.33, 3.9, 0.17], "Nb13": [7.87, 1.0, 9.8], "Nb14": [3.02, 8.23, 1.45], "Nb15": [5.35, 5.57, 0.38], "Nb16": [8.55, 8.78, 1.17], "Nb17": [7.04, 7.08, 9.2], "Nb18": [11.42, 10.81, 0.43], "Nb19": [7.35, 1.25, 6.17], "Nb20": [3.65, 2.7, 1.83], "Nb21": [4.13, 3.24, 5.2], "Nb22": [2.99, 4.23, 8.83], "Nb23": [11.64, 7.61, 2.38], "Nb24": [9.48, 4.25, 5.51], "Nb25": [8.15, 5.89, 2.36], "Nb26": [5.71, 0.15, 0.56], "Nb27": [2.42, 10.56, 6.39], "Nb28": [11.21, 9.23, 5.81], "Nb29": [0.96, 0.78, 9.57], "O30": [3.59, 1.39, 5.61], "O31": [8.13, 5.75, 6.13], "O32": [9.82, 11.8, 10.52], "O33": [11.18, 2.21, 0.68], "O34": [1.4, 8.02, 2.43], "O35": [2.39, 2.18, 9.06], "O36": [2.99, 0.69, 2.69], "O37": [10.12, 4.75, 7.2], "O38": [0.55, 10.19, 6.32], "O39": [8.37, 9.8, 3.23], "O40": [4.38, 6.92, 1.26], "O41": [5.96, 10.76, 4.26], "O42": [0.61, 1.54, 3.81], "O43": [8.98, 5.08, 0.81], "O44": [5.41, 10.92, 1.61], "O45": [3.13, 9.54, 0.25], "O46": [1.53, 0.48, 7.44], "O47": [7.92, 1.45, 7.94], "O48": [4.5, 1.59, 0.55], "O49": [10.93, 4.51, 10.37], "O50": [11.27, 4.06, 4.86], "O51": [7.1, 8.36, 5.47], "O52": [9.52, 9.92, 5.86], "O53": [7.16, 11.25, 6.5], "O54": [5.01, 0.95, 8.31], "O55": [6.58, 4.9, 1.52], "O56": [6.75, 6.25, 3.79], "O57": [10.7, 7.01, 9.0], "O58": [3.63, 3.28, 7.21], "O59": [3.09, 8.11, 9.21], "O60": [2.89, 8.8, 6.75], "O61": [5.62, 6.55, 10.44], "O62": [-0.64, 1.27, 9.3], "O63": [8.01, 10.63, 0.9], "O64": [1.81, 2.95, 2.11], "O65": [8.24, 7.96, 7.9], "O66": [11.47, 8.71, 4.04], "O67": [10.56, 7.38, 6.26], "O68": [1.22, 10.91, 1.94], "O69": [9.6, 7.29, 2.31], "O70": [5.97, 2.27, 5.8], "O71": [6.38, 1.14, 10.79], "O72": [8.73, 2.6, 5.62], "O73": [1.8, 1.0, 0.18], "O74": [5.57, 8.88, 8.31], "O75": [5.22, 10.97, 10.11], "O76": [4.25, 11.04, 7.22], "O77": [11.06, 4.28, 2.01], "O78": [1.36, 7.1, 11.11], "O79": [8.55, 2.7, 10.36], "O80": [10.53, 9.32, 1.21], "O81": [6.77, 1.03, 2.1], "O82": [4.68, 2.9, 3.36], "O83": [1.67, 10.66, 9.24], "O84": [4.66, 7.4, 5.75], "O85": [0.39, 8.4, 8.26], "O86": [2.94, 10.87, 4.67], "O87": [5.23, 4.76, 5.5], "O88": [3.89, 9.15, 2.89], "O89": [11.77, 6.78, 0.6], "O90": [7.25, 7.58, 1.66], "O91": [7.82, 8.21, 10.68], "O92": [10.33, 11.96, 1.94], "O93": [0.59, 5.56, 3.88], "O94": [3.26, 5.87, 7.88], "O95": [4.34, 4.32, 10.01], "O96": [5.9, 6.48, 7.7], "O97": [8.22, 5.74, 9.12], "O98": [8.58, 12.06, 4.48], "O99": [3.9, 4.32, 1.0], "O100": [2.45, 3.8, 4.68], "O101": [8.96, 4.92, 3.73], "O102": [1.45, 4.71, 9.76], "O103": [7.69, 11.03, 9.02], "O104": [-0.15, 9.23, 11.01], "Hf105": [4.41, 10.89, 3.3]}}, "gap_in_hse06_ev": 4.45, "gap_in_r2scan_ev": 3.34, "levels": [{"charges": "0/−1", "above_valence_edge_in_hse06_ev": 1.29, "below_conduction_edge_in_hse06_ev": 3.16, "above_valence_edge_in_r2scan_ev": 0.55, "notes_on_hse06": ["Here a carrier lies mainly on the film's atoms beyond the defect's first neighbours at charge 0, in a trap that the film has anyway or that the defect made."]}, {"charges": "−1/−2", "above_valence_edge_in_hse06_ev": 4.19, "below_conduction_edge_in_hse06_ev": 0.26, "above_valence_edge_in_r2scan_ev": 3.34, "notes_on_hse06": ["Here a carrier lies mainly on the film's atoms beyond the defect's first neighbours at charge −2, in a trap that the film has anyway or that the defect made."]}], "states_in_hse06": [{"charge": "0", "unpaired_electrons": 1, "carriers": "some trapped elsewhere in the film", "lowest_of_the_charges_tried_at_fermi_levels": "below 1.29 eV", "formation_energy_in_r2scan_ev": -0.04, "bonds_of_the_added_Hf": "O at 1.95, O at 1.96, O at 2.05, O at 2.05, O at 2.07 Å", "atoms_with_most_spin": [{"atom": "O103", "spin": 0.87, "from_the_added_atom_angstrom": 6.5, "bonds": "Nb at 2.01, Nb at 2.27 Å"}], "other_minima": [{"uncorrected_energy_over_this_in_hse06_ev": 0.26, "unpaired_electrons": 1}, {"uncorrected_energy_over_this_in_hse06_ev": 0.72, "unpaired_electrons": 1, "carriers": "on or beside the defect"}], "unpaired_electrons_tried_in_either_method": [1], "starts": {"HSE06": 4, "r²SCAN": 10}, "largest_force_ev_per_angstrom": 0.041, "relaxed_positions_of_atoms_that_moved_over_0.15_angstrom": {"Nb8": [5.87, 10.8, 8.24], "Nb13": [7.97, 1.14, 9.82], "O41": [6.05, 10.69, 4.35], "O53": [7.2, 11.21, 6.64], "O54": [4.86, 0.95, 8.36], "O74": [5.45, 8.98, 8.13], "O75": [5.48, 10.86, 10.07], "O99": [4.0, 4.18, 0.97]}}, {"charge": "−1", "unpaired_electrons": 0, "lowest_of_the_charges_tried_at_fermi_levels": "above 1.29 eV and below 4.19 eV", "formation_energy_in_r2scan_ev": 0.51, "correction_included_in_hse06_ev": -0.05, "bonds_of_the_added_Hf": "O at 1.94, O at 1.96, O at 2.04, O at 2.05, O at 2.06 Å", "unpaired_electrons_tried_in_either_method": [0], "starts": {"HSE06": 1, "r²SCAN": 8}, "largest_force_ev_per_angstrom": 0.016, "relaxed_positions_of_atoms_that_moved_over_0.15_angstrom": {"O41": [6.08, 10.68, 4.25]}}, {"charge": "−2", "unpaired_electrons": 1, "carriers": "some trapped elsewhere in the film", "lowest_of_the_charges_tried_at_fermi_levels": "above 4.19 eV", "formation_energy_in_r2scan_ev": 3.85, "correction_included_in_hse06_ev": -0.07, "bonds_of_the_added_Hf": "O at 1.94, O at 1.97, O at 2.04, O at 2.04, O at 2.06 Å", "atoms_with_most_spin": [{"atom": "Nb21", "spin": 0.6, "from_the_added_atom_angstrom": 4.5, "bonds": "O at 1.91, O at 1.94, O at 2.00, O at 2.01, O at 2.08, O at 2.17 Å"}], "other_minima": [{"uncorrected_energy_over_this_in_hse06_ev": 0.06, "unpaired_electrons": 1}], "unpaired_electrons_tried_in_either_method": [1], "starts": {"HSE06": 2, "r²SCAN": 8}, "largest_force_ev_per_angstrom": 0.022}], "notes_on_the_results": {"warnings": ["A later check found that this learned potential's quench tends to leave Nb₂O₅ too open. We haven't tested how that affects the defects."]}}